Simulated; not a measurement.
{"formula": "Ni9GaB8", "space_group": "Cmcm", "property": "relaxed structure and formation energy", "method": {"name": "r²SCAN", "program": "dft", "known_error": "On alloys and other crystals with few anions or none in our tests, it missed measured formation enthalpies by 0.05 eV per atom and volumes by 1.5% on average. Its competing phases and elements may have used one too. Put on one zero, their energies agreed within 0.13 meV per atom in nine of ten, but about one magnetic run in fifty ended in another state."}, "notes": ["A learned potential took the relaxation's first steps, and DFT finished it. No distortion of lower symmetry was looked for, except any that an order of spins or orbitals brings, so the crystal may be unstable against one.", "The hull is built from a list of measured and predicted phases of these elements, in the same method. Most of those were relaxed by a learned potential and then loosely by DFT, which in a few left the potential's cell as it was.", "In our tests the cohesive energies of 22 transition metals missed by 0.4 eV per atom on average, and a compound carries its elements' errors in proportion.", "The states at the Fermi level are averaged over about 0.1 eV.", "A label such as Ni1 counts that element's sites, in the structure's order.", "Our list of phases has no other structure of this formula, so none was compared."], "values": {"formation_energy_eV_per_atom": -0.243, "energy_above_hull_meV_per_atom": 26, "cohesive_energy_eV_per_atom": 5.48, "band_gap_eV": 0.0, "states_at_fermi_level_per_eV_per_atom": 0.45, "unenhanced_sommerfeld_coefficient_mJ_per_K2_per_mol_of_atoms": 1.06, "density_g_per_cm3": 7.46, "volume_Å3_per_atom": 8.47, "magnetic_order": "none", "dimensions_of_bonding": 3, "is_polar": false, "nearest_neighbours_Å": {"B–B": 1.72, "Ni–B": 2.06, "Ni–Ga": 2.42}, "neighbours": {"Ni1 and Ni3": "6 B at 2.11 to 2.18 Å, 6 Ni at 2.50 to 2.70 Å and 2 Ga at 2.61 to 2.77 Å", "Ni2": "6 B at 2.09 to 2.28 Å, 1 Ga at 2.42 Å and 7 Ni at 2.50 to 2.73 Å", "Ni4": "6 B at 2.06 to 2.26 Å, 7 Ni at 2.50 to 2.73 Å and 1 Ga at 2.63 Å", "Ga": "12 Ni at 2.42 to 2.77 Å and 3 B (1 at 2.78 and 2 at 2.87 Å) [4 more B at 3.34 Å]", "B1": "1 B at 1.73 Å, 8 Ni (4 at 2.15 and 4 at 2.26 Å) and 1 Ga at 2.78 Å", "B2": "3 B (1 at 1.73 and 2 at 1.75 Å) and 6 Ni (4 at 2.08 and 2 at 2.14 Å)", "B3": "3 B (2 at 1.72 and 1 at 1.75 Å), 6 Ni at 2.14 to 2.21 Å and 1 Ga at 2.87 Å", "B4": "2 B at 1.72 and 1.77 Å (110° apart) and 7 Ni at 2.06 to 2.28 Å"}, "lowest_mixture_of_other_formulas": [{"formula": "Ni4B3", "space_group": "Pnma", "share_of_atoms": 0.81, "formation_energy_eV_per_atom": -0.283, "structure_is_from": "the Materials Project"}, {"formula": "B", "share_of_atoms": 0.097}, {"formula": "Ni2Ga3", "space_group": "P-3m1", "share_of_atoms": 0.093, "formation_energy_eV_per_atom": -0.426, "structure_is_from": "the Materials Project"}], "energy_above_that_mixture_meV_per_atom": 26}, "structure": {"cell": {"a": 7.078, "b": 8.061, "c": 10.685}, "sites": [["Ni", "4a", 0, 0, 0], ["Ni", "8f", 0, 0.2907, 0.0813], ["Ni", "8g", 0.2203, 0.8304, 0.25], ["Ni", "16h", 0.1911, 0.4296, 0.6144], ["Ga", "4c", 0, 0.0903, 0.25], ["B", "4c", 0, 0.435, 0.25], ["B", "4c", 0, 0.6491, 0.25], ["B", "8f", 0, 0.2208, 0.6186], ["B", "16h", 0.2124, 0.1701, 0.5512]], "relaxed_in": "r²SCAN", "before_relaxation": {"source": "a calculated one from the Materials Project", "space_group": "Cmcm", "cell": {"a": 7.115, "b": 8.121, "c": 10.744}, "sites": [["Ni", "4a", 0, 0, 0], ["Ni", "8f", 0, 0.2898, 0.0809], ["Ni", "8g", 0.2245, 0.8273, 0.25], ["Ni", "16h", 0.1908, 0.4313, 0.614], ["Ga", "4c", 0, 0.0855, 0.25], ["B", "4c", 0, 0.4354, 0.25], ["B", "4c", 0, 0.6484, 0.25], ["B", "8f", 0, 0.2209, 0.6198], ["B", "16h", 0.2114, 0.1716, 0.5511]]}}, "notes_on_the_results": {"notes": ["The formation energy is relative to ferromagnetic fcc Ni, α-Ga and α-rhombohedral B.", "The relaxed crystal is itself among the listed phases, one from the Materials Project, and the Materials Project or the COD lists a sample in its space group.", "No lower state came from starting with parallel or opposed spins."]}, "run_times": {"relaxation_and_ground_state": ["The learned potential PET-OMat, first guess at the structure, which DFT may not use (36 atoms): 7 s on 4 vCPUs (AMD EPYC).", "r²SCAN single point, 15 runs: from 12 s (36 atoms, 100 k-points, light settings) to 86 s (36 atoms, 100 k-points, spin-polarised, light settings) on 16 vCPUs (AMD EPYC), summing to 9.5 min.", "r²SCAN relaxation (36 atoms, 144 k-points, 7 steps): 40 s on 16 vCPUs (AMD EPYC).", "r²SCAN single point with band energies (36 atoms, 144 k-points, bands at 145 k-points): 51 s on 16 vCPUs (AMD EPYC).", "Together these used 2.9 vCPU-hours."]}}